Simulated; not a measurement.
{"formula": "Sr3CaSe4", "space_group": "P4/mmm", "property": "band gap", "method": {"name": "HSE06, without phonons or spin–orbit coupling, but for the values that name the coupling", "program": "dft", "known_error": "In our tests on 150 semiconductors to which it gave 1 to 4 eV, HSE06 missed the measured gap by 0.3 eV on average, and was up to about 1 eV too narrow in ionic ones."}, "notes": ["The change that spin–orbit coupling makes to the gap is from HSE06 made self-consistent with it.", "In our tests on 16 gaps under 4 eV, HSE06 with the coupling was 0.2 eV narrower than measured on average, and it can be 1 eV narrower in an ionic crystal."], "values": {"band_gap_eV": 3.02, "gap_type": "direct", "valence_top_at": "Γ", "conduction_bottom_at": "Γ", "least_direct_gap_eV": 3.02, "band_gap_with_spin_orbit_eV": 2.88, "least_direct_gap_with_spin_orbit_eV": 2.88}, "structure": {"cell": {"a": 4.364, "c": 12.317}, "sites": [["Sr", "1a", 0, 0, 0], ["Sr", "2h", 0.5, 0.5, 0.2532], ["Ca", "1b", 0, 0, 0.5], ["Se", "1c", 0.5, 0.5, 0], ["Se", "1d", 0.5, 0.5, 0.5], ["Se", "2g", 0, 0, 0.2561]], "relaxed_in": "r²SCAN+rVV10", "starting_structure": "a calculated one from the Open Quantum Materials Database"}, "ground_state": {"method": "r²SCAN+rVV10", "program": "dft", "energy_above_hull_meV_per_atom": 16, "band_gap_eV": 2.55, "magnetic_order": "none"}, "run_times": {"this_property": ["HSE06 single point with band energies (8 atoms, 36 k-points, bands at 1 k-point): 8 s on 16 vCPUs (AMD EPYC).", "r²SCAN+SOC single point with band energies (8 atoms, 32 k-points, with a search for the band edges over many further k-points): 8 s on 16 vCPUs (AMD EPYC).", "HSE06+SOC single point (8 atoms, 36 k-points): 40 s on 16 vCPUs (AMD EPYC).", "r²SCAN single point, 2 runs (8 atoms): 5 s (36 k-points) and 11 s (243 k-points) on 4 vCPUs (AMD EPYC).", "r²SCAN single point with band energies, 3 runs (8 atoms, 36 k-points): from 6 s (bands at 5 k-points) to 12 s (bands at 40 k-points) on 4 vCPUs (AMD EPYC), summing to 26 s.", "Together these used 18 vCPU-minutes."]}}